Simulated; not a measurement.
{"formula": "La3GaSi3", "space_group": "Imm2", "property": "magnetic moments under pressure", "method": {"name": "r²SCAN, from cells of slightly less and more volume with the shape and atoms relaxed, at 0 K", "program": "dft", "known_error": "In our tests of r²SCAN on three strongly magnetic metals, the net moment's fall with pressure was within 12% of the measured one in two of them, but three times too small in YFe₂, and in 29 crystals whose d ln m/d ln V was 1 or more, another meta-GGA found no magnetic order in half, and typically differed by a factor of two in the rest."}, "notes": ["The remaining notes are on the crystal's structure and ground state.", "r²SCAN can give a metal moments that are too large, or that the real one lacks, and can choose the wrong order."], "caution": "The crystal's structure or ground state is in some doubt; see the notes after the results.", "values": {"log_moment_slope_with_log_volume": -0.19, "hydrostatic_bulk_modulus_GPa": 74.5}, "structure": {"cell": {"a": 4.059, "b": 4.54, "c": 18.639}, "sites": [["La", "2a", 0, 0, 0], ["La", "2a", 0, 0, 0.3698], ["La", "2b", 0, 0.5, 0.6822], ["Ga", "2b", 0, 0.5, 0.2491], ["Si", "2a", 0, 0, 0.5466], ["Si", "2a", 0, 0, 0.8231], ["Si", "2b", 0, 0.5, 0.1185]], "relaxed_in": "r²SCAN", "starting_structure": "a calculated one from the Alexandria database"}, "ground_state": {"method": "r²SCAN", "program": "dft", "energy_above_hull_meV_per_atom": 7, "magnetic_order": "ferromagnetic", "kind_of_order_is_decided_in_this_method": false}, "notes_on_the_results": {"notes": ["With 2% less and more volume (steps of 0.02 in ln V), and the shape and atoms relaxed, in the same magnetic order, the pressure changes by +1.55 and −1.43 GPa, which is a bulk modulus of 74.5 GPa. Each 1% of volume changes a by 0.31%, b by 0.39% and c by 0.31%.", "The integral of the spin density's size, which is 0.15 μB per atom, changes by +0.44% when squeezed and by −0.33% when stretched, so d ln m/d ln V is −0.19. The net moment changes by +0.006 and −0.005 μB per formula unit.", "The remaining notes are on the crystal's structure and ground state.", "The magnetic order is undecided, since the lowest states are too close to rank with confidence."]}, "run_times": {"this_property": ["r²SCAN relaxation in a fixed cell, 8 runs (7 atoms, 512 k-points, spin-polarised): from 17 s (2 steps) to 1.9 min (3 steps) on 16 vCPUs, summing to 7.4 min."]}}